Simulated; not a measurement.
{"material": "A free film of polar orthorhombic (Pca2₁) HfO2 with (011) faces, 6 layers of cations thick, at its crystal's own lattice, with 1 × (OH⁻ added on the polarisation's positive face and H⁺ added on its negative one) in the cell", "series": ["A free film of polar orthorhombic (Pca2₁) HfO2 with (011) faces, at its crystal's own lattice, with 1 × (OH⁻ added on the polarisation's positive face and H⁺ added on its negative one) in the cell. What changes is the thickness.", "A free film of polar orthorhombic (Pca2₁) HfO2 with (011) faces, 6 layers of cations thick, at its crystal's own lattice. What changes is what cancels the polarisation's bound charge.", "A free film of a compound in the phase polar orthorhombic (Pca2₁) with (011) faces, 6 layers of cations thick, at its crystal's own lattice, with 1 × (OH⁻ added on the polarisation's positive face and H⁺ added on its negative one) in the cell. What changes is the compound."], "method": "Plane-wave PAW DFT in VASP 6.6.1, with static nuclei and a 600 eV cutoff, on a neutral periodic film of Hf12O25H2 with 14 Å of vacuum and a dipole correction. It was cut from the crystal's r²SCAN+rVV10 structure (indexed on a cell of 5.225, 5.015 and 5.038 Å at 90.0°, 90.0° and 90.0°), with a face of 5.225 × 7.108 Å at 90.0°. Energies are on a 2×1 k-mesh that is shifted off Γ. Levels are on a 2×2 one with Γ, which can miss a band's edge, and so are HSE06's energies, as differences from r²SCAN+rVV10's. One-shot HSE06 is HSE06's energy and levels on r²SCAN+rVV10's orbitals, without self-consistency. There is no vibrational energy, substrate or electrode. The learned potential PET-MAD, with an electrostatic term of ours, relaxed 792 arrangements of a face on 1 cut of the crystal, with the inside held, and then 36 whole films. It also relaxed 2 starts made from the forms that like films take at another thickness or strain, in a smaller cell or in a like compound. With steps from PET-MAD, r²SCAN+rVV10 relaxed 3 structures, and this is the lowest that keeps the phase. The others ended +0.01 and +0.16 eV from it. No larger cell was searched, and no other phase unless this film or a like one fell into it. Every atom was free, with no symmetry. The other functionals' values are single points on that structure and on its crystal's. By our own marks, a film keeps its phase if at most a twentieth of its middle layers' bonds break, as few are new, and as vectors they lie within 0.35 Å of the crystal's on average. A bond that moves by over 1.2 Å counts as broken.", "known_errors": ["We have no measured energy for this sort of ending.", "The crystals' ionisation energies in HSE06, one-shot or self-consistent, against 9 from photoemission on oxides and GaN: 7% off on average (our mark is 10%), and 3 are too large in size; the changes between them are 71% off (mark 50%), and 24 of 27 go the right way. This missed our marks.", "A search with twice the effort, from another seed, found a lower form, by over 0.02 J/m², in 3 of 34 films with an ending or moved ions that keep their phase. The largest gain was 0.09 J/m², or 8% of their mean surface energy.", "The records give the forms so found, but a film with no such start may have missed as much.", "With hydrogen on the faces, the levels depend on which of several nearly tied arrangements is lowest. In 33 of our first 94 watered films with several forms, those within 0.1 eV of each other differed by over 0.5 eV in the vacuum's step, and by up to 1.9 eV, or 30% of an ionisation energy.", "In PBEsol, Quantum ESPRESSO's energies for each area differ from VASP's by 1.1% on average, in 82 of our bare films.", "On average over the 348 of our bare HfO2 films that had both, one-shot HSE06 differs from self-consistent HSE06 by 0.3% in the energy for each area, +0.05 eV (+0.6%) in the ionisation energy and +0.13 eV (+2.5%) in the gap.", "Another code, our DFT code, with its own PAW files, puts the polar, antipolar and tetragonal crystals' r²SCAN+rVV10 energies over the monoclinic's within 2.1 meV per cation of VASP's, and within 3.5%."], "doubts": ["Some of these results are doubtful; see the notes after them."], "thickness_at_the_crystal's_density_nm": 1.07, "r²SCAN+rVV10_phase": "Of the 53 bonds that its middle has as cut, it has broken 0, and it has made 1 new. As vectors they lie 0.14 Å from the crystal's. The coordination there is 6.7. So it keeps its phase.", "energies": {"about": "The film's energy over that of its crystal and the gases, for the area of its two faces, so it's their mean. The cell takes up 1 H2O, as free molecules at 0 K.", "surface_energy_J_per_m2": {"r²SCAN+rVV10": 1.476, "r²SCAN": 1.245, "PBEsol": 1.15, "LDA": 1.311, "one-shot HSE06": 1.137, "HSE06": 1.132, "spread_as_percent_of_the_main_value": 23}, "the_compound's_usual_phase": "monoclinic (P2₁/c)", "the_film's_energy_over_that_phase's_crystal_and_the_gases_meV_per_cation": {"r²SCAN+rVV10": 614.9, "r²SCAN": 542.9, "PBEsol": 504.5, "LDA": 555.2, "one-shot HSE06": 511.1, "HSE06": 509.8}, "its_own_crystal's_part_of_that_meV_per_cation": {"r²SCAN+rVV10": 44.8, "r²SCAN": 61.7, "PBEsol": 60.0, "LDA": 48.6, "one-shot HSE06": 71.9, "HSE06": 72.4}, "energy_of_the_change_from_the_bare_film_eV": {"for": "each pair of charges", "r²SCAN+rVV10": -3.487, "r²SCAN": -3.32, "PBEsol": -3.194, "LDA": -3.612, "one-shot HSE06": -3.084, "HSE06": -3.075, "methods_agree_on_the_sign": "yes"}}, "r²SCAN+rVV10_stress": {"about": "The film's stress beyond its crystal's, as the mean of its two faces. It's positive where a face would shrink, and x is along the cell's first axis.", "surface_stress_N_per_m": {"xx": -0.17, "yy": 3.96, "xy": 0.16}}, "r²SCAN+rVV10_polarisation": {"the_crystal's_bound_charge_by_formal_charges": "0.91 e on each face of the cell (39 μC/cm²), positive on the bottom", "opposite_charge_of_the_moved_ions_e": 1, "cations'_mean_shift_against_the_anions_along_x_y_and_the_normal_A": {"in_the_crystal": [0.0, 0.204, -0.203], "in_the_film's_middle": [0.019, 0.232, -0.209]}, "about_that_shift": "The film's is the crystal's, plus the mean change in each middle cation's offset from the centre of the 8 anions that are its nearest in the unstrained crystal.", "that_shift_in_the_middle_along_the_crystal's_as_percent_of_it": 109}, "levels_eV": {"the_top's_vacuum_over_the_bottom's": {"r²SCAN+rVV10": -1.18, "r²SCAN": -1.19, "PBEsol": -1.05, "LDA": -0.99, "HSE06": -1.33}, "about_the_edges": "Against the vacuum beside each face. The film's own edges are its last filled and first empty levels, wherever in the film they lie. The crystal's edges are those of the bulk, placed by the mean potential at the middle layers' cations, so they leave out surface states and confinement.", "the_film's_own_edges": {"r²SCAN+rVV10": {"top": {"ionisation_energy": 5.77, "electron_affinity": 1.58}, "bottom": {"ionisation_energy": 6.95, "electron_affinity": 2.76}, "gap": 4.19}, "one-shot HSE06": {"top": {"ionisation_energy": 6.52, "electron_affinity": 1.22}, "bottom": {"ionisation_energy": 7.71, "electron_affinity": 2.41}, "gap": 5.3}, "HSE06": {"top": {"ionisation_energy": 6.39, "electron_affinity": 1.3}, "bottom": {"ionisation_energy": 7.72, "electron_affinity": 2.64}, "gap": 5.08}}, "the_crystal's_edges": {"r²SCAN+rVV10": {"top": {"ionisation_energy": 6.27, "electron_affinity": 1.26}, "bottom": {"ionisation_energy": 7.45, "electron_affinity": 2.44}, "gap": 5.01}, "one-shot HSE06": {"top": {"ionisation_energy": 7.02, "electron_affinity": 0.75}, "bottom": {"ionisation_energy": 8.2, "electron_affinity": 1.93}, "gap": 6.27}, "HSE06": {"top": {"ionisation_energy": 6.94, "electron_affinity": 0.76}, "bottom": {"ionisation_energy": 8.27, "electron_affinity": 2.1}, "gap": 6.18}}, "change_in_the_crystal's_ionisation_energy_from_the_bare_film_as_the_faces'_mean": {"r²SCAN+rVV10": 0.19, "one-shot HSE06": 0.18, "HSE06": 0.22, "methods_agree_on_the_sign": "yes"}}, "r²SCAN+rVV10_structure": {"about": "Coordinations are Hoppe's effective ones, with their weighted bond lengths. An anion's charge is Bader's, with its hydrogens'. A face's anions are those down to 1.2 Å under its outer layer of cations.", "space_group_within_0.05_A": "P1", "its_cut_leaves_two_like_faces": false, "the_crystal": {"coordination": 6.8, "bond_A": 2.131, "bader_charge_e": 2.66, "anions": ["4 O on 3 cations at 2.10 Å, -1.32 e", "4 O on 4 cations at 2.17 Å, -1.34 e"]}, "layers_of_cations_from_the_top": {"coordination": [5.3, 6.9, 6.7, 6.8, 6.5, 5.6], "bond_A": [2.079, 2.139, 2.13, 2.133, 2.126, 2.075], "bader_charge_e": [2.61, 2.67, 2.65, 2.66, 2.64, 2.61]}, "spacings_between_them_A": [1.592, 1.884, 1.707, 1.979, 1.378], "their_changes_from_the_crystal's_percent": [-10.4, 6.0, -3.9, 11.4, -22.4], "each_face's_anions_and_any_foreign_ones_inside": {"top": ["1 O on 2 cations at 2.05 Å, -1.31 e", "3 O on 3 cations at 2.11 Å, -1.31 e", "1 OH on 2 cations at 2.19 Å, -0.70 e"], "bottom": ["1 O on 2 cations at 1.98 Å, -1.25 e", "3 O on 3 cations at 2.09 Å, -1.29 e", "1 OH on 1 cation at 1.93 Å, -0.63 e"]}, "cell_A": [[5.225, 0.0, 0.0], [0.0, 7.108, 0.0], [0.0, 0.0, 26.2]], "fractional_positions": {"H": "0.0058 0.4100 0.7320; 0.0470 0.8630 0.2680", "O": "0.3965 0.4763 0.7290; 0.2649 0.0019 0.7109; 0.8727 0.3815 0.7074; 0.7319 0.9582 0.7003; 0.1210 0.7126 0.6602; 0.2265 0.2555 0.6415; 0.6283 0.6452 0.6389; 0.7242 0.2190 0.6306; 0.3594 0.9642 0.5959; 0.8650 0.8977 0.5742; 0.2589 0.5107 0.5736; 0.7503 0.4658 0.5617; 0.1211 0.2195 0.5268; 0.6100 0.1288 0.5054; 0.2364 0.7636 0.5037; 0.7357 0.7201 0.4928; 0.8425 0.3772 0.4484; 0.3078 0.4731 0.4458; 0.2436 0.0202 0.4349; 0.7456 0.9726 0.4220; 0.6723 0.6197 0.3788; 0.1645 0.7378 0.3776; 0.2513 0.2557 0.3626; 0.7646 0.2443 0.3597; 0.9846 0.9521 0.2922", "Hf": "0.4499 0.7377 0.6998; 0.5104 0.2212 0.6976; 0.0111 0.9933 0.6445; 0.9590 0.4746 0.6313; 0.4568 0.2351 0.5688; 0.5297 0.7389 0.5632; 0.0283 0.5060 0.5063; 0.9560 0.9866 0.4954; 0.4631 0.7517 0.4294; 0.5212 0.2321 0.4212; 0.9978 0.4738 0.3821; 0.0189 0.0213 0.3633"}}, "notes_on_the_results": {"doubts": ["The bare film that its change counts from is only metastable, 0.52 J/m² over one that has left the phase, in r²SCAN+rVV10."]}, "run_times": ["a crystal's r²SCAN+rVV10 relaxation in VASP, with steps from PET-MAD, 6 runs (12 atoms): 264 to 519 s each on 8 vCPUs (AMD EPYC).", "a search of the faces with the learned potential PET-MAD, 5 runs (36 to 39 atoms): 221 to 506 s each on 16 vCPUs (AMD EPYC, Intel Xeon).", "a film's r²SCAN+rVV10 relaxation in VASP, with steps from PET-MAD, 9 runs (36 to 39 atoms): 341 to 2,187 s each on 16 vCPUs (AMD EPYC, Intel Xeon).", "relaxations with the learned potential PET-MAD, 3 runs (36 to 39 atoms): 24 to 71 s each on 8 vCPUs (AMD EPYC, Intel Xeon).", "a film's single points in VASP, in r²SCAN+rVV10, r²SCAN, PBEsol and the LDA, with Bader's charges by critic2, 2 runs (36 to 39 atoms): 369 to 378 s each on 16 vCPUs (AMD EPYC, Intel Xeon).", "a film's one-shot HSE06 single point in VASP, after one in r²SCAN+rVV10, 2 runs (36 to 39 atoms): 376 s each on 16 vCPUs (AMD EPYC).", "a film's HSE06 single point in VASP, after one in r²SCAN+rVV10, 2 runs (36 to 39 atoms): 1,989 to 2,856 s each on 32 vCPUs (Intel Xeon).", "a crystal's single points in VASP, in r²SCAN+rVV10, r²SCAN, PBEsol and the LDA, with Bader's charges by critic2, 2 runs (12 atoms): 138 to 257 s each on 8 vCPUs (AMD EPYC, Intel Xeon).", "a crystal's one-shot HSE06 single point in VASP, after one in r²SCAN+rVV10, 3 runs (12 atoms): 124 to 135 s each on 8 vCPUs (AMD EPYC, Intel Xeon).", "a crystal's HSE06 single point in VASP, after one in r²SCAN+rVV10, 3 runs (12 atoms): 583 to 711 s each on 32 vCPUs (AMD EPYC).", "a crystal's r²SCAN+rVV10 relaxation in VASP, with steps from PET-MAD, 3 runs (12 to 24 atoms): 415 to 482 s each on 16 vCPUs (AMD EPYC).", "a crystal's single points in VASP, in r²SCAN+rVV10, r²SCAN, PBEsol and the LDA, with Bader's charges by critic2 (12 atoms): 176 s on 16 vCPUs (AMD EPYC).", "a molecule's r²SCAN+rVV10 relaxation in VASP, and its single points in the other functionals (3 atoms): 457 s on 16 vCPUs (AMD EPYC)."]}